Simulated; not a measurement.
{"formula": "Ti8In", "space_group": "I4/mmm", "property": "magnetic moments under pressure", "method": {"name": "r²SCAN, from cells of slightly less and more volume with the shape and atoms relaxed, at 0 K", "program": "dft", "known_error": "In our tests of r²SCAN on three strongly magnetic metals, the net moment's fall with pressure was within 12% of the measured one in two of them, but three times too small in YFe₂, and in 29 crystals whose d ln m/d ln V was 1 or more, another meta-GGA found no magnetic order in half, and typically differed by a factor of two in the rest."}, "caution": "The crystal's structure or ground state is in some doubt; see the notes after the results.", "values": {"log_moment_slope_with_log_volume": 13.5, "hydrostatic_bulk_modulus_GPa": 103}, "structure": {"cell": {"a": 8.929, "c": 4.011}, "sites": [["Ti", "8h", 0.3287, 0.3287, 0], ["Ti", "8i", 0.339, 0, 0], ["In", "2a", 0, 0, 0]], "relaxed_in": "r²SCAN", "starting_structure": "a calculated one from the Alexandria database"}, "ground_state": {"method": "r²SCAN", "program": "dft", "energy_above_hull_meV_per_atom": 34, "magnetic_order": "antiferromagnetic", "kind_of_order_is_decided_in_this_method": false}, "notes_on_the_results": {"notes": ["With 2% less and more volume (steps of 0.02 in ln V), and the shape and atoms relaxed, in the same magnetic order, the pressure changes by +2.14 and −1.98 GPa, which is a bulk modulus of 103 GPa. Each 1% of volume changes a by 0.23% and c by 0.54%.", "The integral of the spin density's size, which is 0.30 μB per atom, changes by −30.25% when squeezed and by +23.94% when stretched, so d ln m/d ln V is 13.55.", "The remaining notes are on the crystal's structure and ground state.", "The magnetic order is undecided, since the lowest states are too close to rank with confidence. DFT often gives a metal weak moments that the real one lacks, so this one's may not be real."]}, "run_times": {"this_property": ["r²SCAN relaxation in a fixed cell, 7 runs (9 atoms, 576 k-points, spin-polarised): from 45 s to 2.2 min (both of those: 3 steps) on 16 vCPUs, summing to 8.6 min."]}}